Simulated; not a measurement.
{"formula": "LaMg11Pt", "space_group": "C2/m", "property": "Bader charges", "method": {"name": "r²SCAN, with Bader's analysis of the density", "program": "our DFT code", "known_error": "In our tests on over 100 crystals, our DFT code's and VASP's mean charges of an element differed by 0.01 e in the median, and by about 0.3 e at most, in perchlorates, where our DFT code's match a calculation with all the electrons."}, "notes": ["A Bader charge is not an oxidation state: in a salt it's usually smaller, and in an alloy it also counts how the atoms share the space.", "Our own script averages the atoms' charges, and gives any maximum of the density on a bond between two like atoms of a non-metal or metalloid to those atoms.", "Electrons between the atoms, as in an electride, count as an atom's unless the density has a maximum there.", "The values leave out spin–orbit coupling."], "caution": "Some of these results are doubtful; see the notes after them.", "values": {"mean_charges_e": {"La": 1.09, "Mg": null, "Pt": -6.37}, "mean_basin_volumes_Å3": {"La": 29.1, "Mg": 14.5, "Pt": 72.2}, "electrons_outside_the_atoms_per_formula_unit": null}, "structure": {"cell": {"a": 5.681, "b": 14.369, "c": 7.659, "beta": 110.41}, "sites": [["La", "2a", 0, 0, 0], ["Mg", "2c", 0, 0, 0.5], ["Mg", "4e", 0.25, 0.25, 0], ["Mg", "8j", 0.0972, 0.397, 0.224], ["Mg", "8j", 0.1935, 0.1681, 0.3626], ["Pt", "2d", 0, 0.5, 0.5]], "relaxed_in": "r²SCAN", "starting_structure": "a calculated one from the Alexandria database"}, "ground_state": {"method": "r²SCAN", "program": "our DFT code", "energy_above_hull_meV_per_atom": 25, "magnetic_order": "none"}, "notes_on_the_results": {"notes": ["The density has maxima away from the nuclei, whose 3.31 electrons per formula unit belong to no atom.", "Some are so faint that a small change of the density could remove them. Mg has +0.78 e with them and about +0.48 without, so its charge is not settled.", "The basins leave out 11% of the cell, where the density is under 0.001 electrons per bohr³ or belongs to no atom."]}, "run_times": {"this_property": ["Our DFT code, r²SCAN single point with Bader charges (13 atoms, 375 k-points): 38 s on 16 vCPUs (AMD EPYC)."]}}